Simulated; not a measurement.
{"formula": "Ru3Rh2Pt", "space_group": "C2/m", "property": "optical response and colour of a metal", "method": {"name": "r²SCAN", "program": "dft", "known_error": "In our tests on 21 metals, its reflectance near 633 nm missed the measured one by 4 percentage points in the median, but by 19 to 28 in copper, TiN and AuAl₂, and in an earlier test by 38 in VN."}, "notes": ["The spectrum is that of independent particles, without local fields or spin–orbit coupling. The free electrons' damping isn't calculated, but taken as 0.1 eV. The transitions between bands are smeared by 0.1 eV, and their lifetimes, which would smooth peaks and dips, are left out.", "A reflectance is a flat surface's at normal incidence, and the colour is that of its mirror reflection in daylight. They and ε are means over polarisations. The film is free-standing and has that mean ε, and the sunlight is AM1.5G. The sphere is far smaller than the wavelength, and a value for a range is a mean over photon energy.", "The lowest plasmon is taken as the first energy at which ε₁ rises through zero with an ε₂ under 2, or under 5 if that zero is sharp. The strongest peak of energy loss can lie far higher. Over 8 eV ε₁ often grazes zero, so the plasmon can be many eV wide, and another zero could have counted. Its energy hasn't been tested against measurement."], "values": {"unscreened_plasma_energy_of_free_electrons_eV": 7.11, "least_unscreened_plasma_energy_over_polarisations_eV": 6.47, "polarisation_of_plasmon_and_onset": "in the direction in which the crystal conducts best", "lowest_plasmon_eV": 9.43, "interband_onset_eV": null, "reflectance_percent": {"450 nm": 76, "550 nm": 79, "633 nm": 80, "650 nm": 80}, "permittivity_at_633_nm": {"ε1": -35, "ε2": 38}, "interband_ε2": {"0.5 eV": 191, "0.75 eV": 107, "1 eV": 94, "1.25 eV": 67, "1.5 eV": 51, "2 eV": 36, "3 eV": 19, "5 eV": 4.4}, "plasmonic_quality_−ε1/ε2_at_633_nm": 0.91, "colour_CIELAB": {"L*": 91, "a*": 0, "b*": 2, "C*": 2}, "sunlight_absorbed_by_an_opaque_piece_percent": 18, "daylight_through_a_10_nm_film_percent": 9, "width_of_hyperbolic_range_eV": 0.0, "absorption_of_a_small_sphere_in_water_um2_per_um3": {"400 to 700 nm": 6.3, "700 to 1350 nm": 1.5}, "mean_interband_ε2_from_800_to_2500_nm": 92}, "structure": {"cell": {"a": 11.417, "b": 3.803, "c": 8.553, "beta": 116.4}, "sites": [["Ru", "4i", 0.0419, 0, 0.3799], ["Ru", "4i", 0.2891, 0, 0.6185], ["Ru", "4i", 0.3778, 0, 0.38], ["Rh", "4i", 0.2052, 0, 0.8689], ["Rh", "4i", 0.459, 0, 0.1322], ["Pt", "4i", 0.1272, 0, 0.1289]], "relaxed_in": "r²SCAN", "starting_structure": "a calculated one from the Alexandria database"}, "ground_state": {"method": "r²SCAN", "program": "dft", "energy_above_hull_meV_per_atom": 26, "magnetic_order": "none"}, "notes_on_the_results": {"notes": ["The free electrons' plasma energy is 7.11 eV (7.4 at 6° from a, 7.4 along b and 6.5 nearly perpendicular to the ab plane). The plasmon is given for light polarised in the direction in which the crystal conducts best. With the transitions between bands, the lowest plasmon lies at 9.43 eV, where that polarisation's ε₁ rises through zero and ε₂, with the free electrons' part, is 1.6.", "For light polarised in the direction in which the crystal conducts best, the ε₂ of the transitions between bands is already over 1 at 0.3 eV, the lowest energy that is looked at, so no onset is given. A clear window, in which it stays under 1 just above the plasmon, is looked for only where the plasmon lies under 5 eV.", "The absorption of a small sphere of it in water has no strong, clear peak between 0.5 and 5 eV, but rises to 54 μm² per μm³ by 5 eV. The sphere's plasmon needs ε₁ near −3.5 and a small ε₂."]}, "run_times": {"this_property": ["r²SCAN single point with independent-particle optics (12 atoms, 400 k-points, 215 bands, k·p interpolation between the k-points): 1.7 min on 16 vCPUs (AMD EPYC)."]}}